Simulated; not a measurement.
{"formula": "RhPt6Au", "space_group": "C2/m", "property": "magnetocrystalline anisotropy and orbital moments", "method": {"name": "r²SCAN with spin–orbit coupling, in the projected form, by second variation, summed by tetrahedra, without the spins' canting", "program": "dft", "known_error": "On 20 ferromagnetic metals in our tests, given their measured structures and orders, it had the measured easy direction for 16 and the anisotropy constant within a factor of two for 10, but another order can reverse its sign. r²SCAN has no unique form for spins that can tilt. On 60 random magnets with small cells, in the DFT code but with smearing, older PAW data and coarser k-meshes, the spin–orbit part in its multicollinear form, which we trust less, differed from the projected form's by a median of 21%, and had the other sign for 6."}, "notes": ["The anisotropy field is 2K/M, the magnetic hardness is √(K/μ₀M²), and the bound on the energy product is for a coercivity as large as that field.", "With so heavy an element, second variation can be a third off a self-consistent result.", "The anisotropy is for 0 K, and includes the dipolar energy. We haven't tested the orbital moments against measurements.", "An element's sites are numbered as they come in the structure.", "The remaining notes are on the crystal's structure and ground state.", "The magnetic orders were compared without spin–orbit coupling, which is strong on Rh, and can change which is lowest.", "r²SCAN can give a metal moments that are too large, or that the real one lacks, and can choose the wrong order."], "values": {"anisotropy_constant_MJ_per_m3": 2.75, "anisotropy_energy_meV_per_magnetic_atom": 2.1, "easy_axis": "[−0.14 0 1]", "hard_axis": "[1 0 0.63]", "direction_is_clear_of_the_k_point_error": true, "anisotropy_field_T": 21, "magnetic_hardness_parameter": 5.77, "bound_on_the_energy_product_kJ_per_m3": 21, "spin_magnetisation_T": 0.32, "orbital_moments_μB": {"spins along [−0.14 0 1]": {"Rh": -0.007, "Pt1": 0.085, "Pt2": 0.089, "Pt3": 0.092, "Au": 0.005}, "spins along b": {"Rh": 0.01, "Pt1": 0.083, "Pt2": 0.093, "Pt3": 0.094, "Au": 0.008}}}, "structure": {"cell": {"a": 8.846, "b": 3.925, "c": 7.952, "beta": 116.63}, "sites": [["Rh", "2a", 0, 0, 0], ["Pt", "4i", 0.2475, 0, 0.3708], ["Pt", "4i", 0.25, 0, 0.8779], ["Pt", "4i", 0.4991, 0, 0.7575], ["Au", "2c", 0, 0, 0.5]], "relaxed_in": "r²SCAN", "starting_structure": "a calculated one from the Alexandria database"}, "ground_state": {"method": "r²SCAN", "program": "dft", "energy_above_hull_meV_per_atom": 38, "magnetic_order": "ferromagnetic"}, "notes_on_the_results": {"notes": ["Spin–orbit coupling is added to the collinear state by second variation. In r²SCAN the spin moments within atomic spheres are Rh 1.13, Pt1 0.35, Pt2 0.40, Pt3 0.41, Au 0.07 μB. The magnetic atoms are taken to be those of Rh.", "The easiest direction is [−0.14 0 1]. Spins along b cost 2.12 meV per magnetic atom more, and along [1 0 0.63], the hardest, 2.43. The barrier between the first two is K = 2.75 MJ/m³, to within about 0.25 from the k-points and how they are summed.", "In meV per magnetic atom, the energy along b less that along [−0.14 0 1] is made of +1.74 from spin–orbit coupling in second variation with smearing, +0.38 from removing the smearing and +0.00 from the dipolar fields between the atoms (without a sample's shape). Half the change in each element's spin–orbit energy is Rh −1.08, Pt +2.49, Au +0.33. That splits what two elements cause together equally between them, and would add up to the first part if second order were exact.", "Orbital moments are means over a site's atoms, projected on orthogonalised (Löwdin) atomic orbitals, in second variation, and positive where parallel to the atom's spin.", "The dipolar part is summed over the spin density of the run without spin–orbit coupling. It leaves out each atom's field on itself, taking an atom to be all the points that lie nearest to it.", "In its projected form, r²SCAN sees the spin density only along the direction that is being tested, so a tilt of the spins away from that direction has no exchange field. Symmetry lets the spins cant when they lie along some of these directions. The projected form leaves out the energy of that canting, which can exceed the whole anisotropy, and reverse its sign.", "The finest k-mesh has 10,125 points. The directions' energies are summed on it by tetrahedra, which have no smearing but converge more slowly with the k-mesh. The density, the spin and orbital moments and the elements' shares have a Gaussian smearing of 0.1 eV. The PAW data and the cutoff, of 627 eV, are the defaults of the DFT code."]}, "run_times": {"this_property": ["r²SCAN single point (8 atoms, 375 k-points, spin-polarised): 42 s on 8 vCPUs (Intel Xeon).", "NumPy and SciPy, dipolar sum over the spin density: 4 s on 8 vCPUs (Intel Xeon).", "r²SCAN single point with force-theorem magnetic anisotropy, continued from the converged state, 2 runs (8 atoms, 375 k-points, spin-polarised): 5.4 min (3,000-point k-mesh for the non-self-consistent bands) and 15 min (10,125-point k-mesh for the non-self-consistent bands) on 8 vCPUs (Intel Xeon).", "Together these used 2.9 vCPU-hours."]}}